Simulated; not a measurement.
{"film": "amorphous GeSe", "guest": "Ba", "charge": "0", "method": "Plane-wave PAW DFT in our DFT code, at Γ, in fixed periodic cells with one added atom of the guest. Many starts were proposed by a learned potential, and r²SCAN found every structure here, with a cutoff of 330 eV, coarse grids and a held total spin. Energies are single points at those structures, with a free spin and the program's search for lower electronic states, in r²SCAN, r²SCAN+rVV10 and PBEsol at 570 eV, and in HSE06 and DD-PBE0 at 510 eV. (The cutoffs are smooth, and the program's warnings quote their upper ends, 10% higher.) Another method may prefer another site, spin or path than r²SCAN's. DD-PBE0 is PBE0 with 1/ε∞ of exact exchange, here 0.11. A full shell with a wide gap was tested for a magnetic state only in r²SCAN. There is no spin–orbit coupling, and no thermal or zero-point term. A cell's highest filled and lowest empty Kohn–Sham levels are given where they lie at the guest, shifted for its images, which can put them outside the gap.", "cells": "The film is modelled by 6 periodic cells, with no surface, which were chosen from 10 for a low energy and a wide gap. First a learned NEP potential quenched them from the melt at a median rate of about 0.5 K/ps under 0.3 GPa, and the learned PET-MAD-S 1.6 annealed those. r²SCAN, in an earlier build of our DFT code, then aged each by keeping whichever of over 100 local disturbances lowered it, and r²SCAN+rVV10 relaxed it to zero stress. This record uses 2 of them.", "check_against_measurements": "This film and charge haven't been checked. In the method's main check, which it missed, singly charged ions' barriers in SiO₂ and As₂Se₃ were about a quarter too low. Six looser comparisons were from 56% too low to 31% too high, and four disputed or doubtful measurements were missed by factors of 2 to 9.", "known_errors": "Cells' barriers scatter by a median 21% of their mean. A missed chain leaves a barrier too high, and a missed site too low. Searched twice as hard from another seed, 11 barriers under 2.8 eV moved by a mean of 7% (37% at worst). Higher ones are usually too high: 11 moved by a mean of 12% (39% at worst), mostly downwards. The RPA, at r²SCAN's structures, differed from 113 full shells' barriers by a mean of 4%, and VASP's r²SCAN from 14 barriers by 1%. In cells four times as large, 9 barriers at charge +1 moved by a mean of 1.4%, and 3 other saddles weren't found again. Real films have rarer and deeper traps, and other defects, than a few small cells do.", "film_alone": {"atoms_in_a_cell": {"Ge": 52, "Se": 52}, "density_g_per_cm3": 4.72, "r²SCAN_permittivity_at_Γ_as_a_median_of_three_cells": {"static": 15.19, "optical": 8.98}, "gap_at_Γ_eV": {"r²SCAN": 0.98, "r²SCAN+rVV10": 0.97, "PBEsol": 0.78, "HSE06": 1.33, "DD-PBE0": 1.3}}, "definitions": "A cell's barrier is the highest top on the lowest chain of hops found that takes the guest from its lowest site to a site at least 10 Å away, and counts from the lowest site. The search, in r²SCAN, pulled the guest from the low sites in many directions, ran elastic bands between some of them, converged the saddles that mattered, and relaxed to both sides of each. The other methods were run only at the first site and r²SCAN's one or two highest tops, so they can miss their own highest. It's that atom's own barrier, with no field and no other defect. The charge is the whole cell's, and the barrier has no correction for its images. The film's strain energy is that of its atoms as they stand, with the guest taken away, over the untouched film. Its lasting change compares the last site with the first, each emptied and relaxed. Two of the film's atoms count as bonded up to 0.33 Å over their covalent radii's sum, unless both are Si, Ge, B or P and they share two or more N, O or C neighbours. A bond is listed as broken or made only if their distance also changes by over 0.5 Å, and a metal's contacts with metals, Si or Ge aren't listed.", "this_charge's_mean_energy_over_the_stablest_at_mid-gap_eV": {"r²SCAN": 0.0, "HSE06": 0.0}, "mean_barrier_eV": {"r²SCAN": 1.53, "r²SCAN+rVV10": 1.54, "PBEsol": 1.25, "HSE06": 1.49, "DD-PBE0": 1.44}, "methods_spread_percent_of_r²SCAN's": 19, "methods_agree_on_the_cells'_order": true, "rates": {"about": "log₁₀ of the rate a second of such a move, from each method's mean barrier, with an assumed prefactor of 10¹³ a second, no field, and the film and the charge unchanged. An error of 0.2 eV is 1.5 powers of ten at 400 °C.", "100 °C": {"r²SCAN": -7.7, "r²SCAN+rVV10": -7.8, "PBEsol": -3.9, "HSE06": -7.1, "DD-PBE0": -6.4, "r²SCAN's_slowest_and_fastest_cells": [-11.9, -3.4]}, "400 °C": {"r²SCAN": 1.5, "r²SCAN+rVV10": 1.5, "PBEsol": 3.6, "HSE06": 1.8, "DD-PBE0": 2.2, "r²SCAN's_slowest_and_fastest_cells": [-0.8, 3.9]}}, "by_cell": {"cell 1": {"search": "138 pulls and 7 bands met 67 sites and 25 converged saddles, in 8,426 force calls, of which the last 3,905 gained little or nothing.", "barrier_eV": {"r²SCAN": 1.22, "r²SCAN+rVV10": 1.23, "PBEsol": 0.95, "HSE06": 1.21, "DD-PBE0": 1.08}, "r²SCAN": {"lowest_site": {"film's_bonds_changed": {"broken": {"Ge–Se": 4}, "made": {"Ge–Se": 2, "Ge–Ge": 1}}, "neighbours_Å": "Se 3.22, Se 3.28, Se 3.35, Se 3.36, Se 3.46, Se 3.51, Ge 3.61, Se 3.72, Ge 3.85, Se 3.89", "guest's_Bader_charge_e": 1.49, "cell's_moment_μB": 0, "film's_strain_energy_eV": 1.6, "atoms_within_3.6_Å_of_the_guest_xyz": "Se 0.60 3.16 0.13; Se 1.55 -2.76 0.88; Se -2.85 1.37 -1.12; Se -2.07 -2.09 1.62; Se -0.25 1.13 3.26; Se 3.49 0.36 0.13"}, "highest_top": {"distance_from_the_lowest_site_Å": 7.8, "film's_bonds_changed_since_then": {"broken": {"Ge–Se": 3}, "made": {"Ge–Se": 7}}, "neighbours_Å": "Se 3.06, Se 3.10, Se 3.19, Se 3.24, Ge 3.32, Se 3.49, Se 3.91", "guest's_Bader_charge_e": 1.46, "cell's_moment_μB": 0, "film's_strain_energy_eV": 2.55, "atoms_within_3.6_Å_of_the_guest_xyz": "Se 0.89 1.58 -2.46; Se -0.09 0.00 3.09; Se 1.72 -2.61 -0.63; Se -2.88 1.39 0.50; Ge -1.00 -2.79 1.49; Se -1.72 -2.40 -1.87"}, "hops": [{"top_eV": 0.8, "neighbours_at_the_top_Å": "Se 3.13, Se 3.20, Se 3.20, Se 3.38, Se 3.44, Ge 3.82", "next_site_eV": 0.35, "neighbours_there_Å": "Se 3.19, Se 3.21, Se 3.27, Se 3.30, Se 3.33, Se 3.35, Ge 3.49", "guest_moves_Å": 3.9, "film's_largest_move_Å": 1.5, "lesser_sites_passed": 1}, {"top_eV": 0.89, "neighbours_at_the_top_Å": "Se 3.09, Se 3.15, Se 3.23, Se 3.26, Ge 3.31", "next_site_eV": 0.37, "neighbours_there_Å": "Se 3.31, Se 3.36, Se 3.44, Ge 3.47, Se 3.58, Ge 3.60, Se 3.75, Se 3.79", "guest_moves_Å": 5.0, "film's_largest_move_Å": 1.8, "lesser_sites_passed": 1}, {"top_eV": 0.77, "neighbours_at_the_top_Å": "Se 3.10, Se 3.15, Se 3.19, Se 3.22, Ge 3.28", "next_site_eV": 0.52, "neighbours_there_Å": "Se 3.13, Se 3.23, Se 3.25, Se 3.25, Ge 3.31, Se 3.36, Se 3.75", "guest_moves_Å": 3.4, "film's_largest_move_Å": 1.0}, {"top_eV": 1.11, "neighbours_at_the_top_Å": "Se 3.04, Se 3.13, Se 3.20, Se 3.26, Ge 3.30, Se 3.48", "next_site_eV": 0.91, "neighbours_there_Å": "Se 3.11, Se 3.14, Se 3.19, Ge 3.19, Se 3.25, Ge 3.48, Se 3.55", "guest_moves_Å": 3.2, "film's_largest_move_Å": 1.6, "lesser_sites_passed": 2}, {"top_eV": 1.22, "neighbours_at_the_top_Å": "Se 3.06, Se 3.10, Se 3.19, Se 3.24, Ge 3.32, Se 3.49, Se 3.91", "next_site_eV": 0.95, "neighbours_there_Å": "Se 3.08, Se 3.13, Se 3.19, Se 3.26, Se 3.27, Se 3.40, Ge 3.86", "guest_moves_Å": 2.6, "film's_largest_move_Å": 2.1, "lesser_sites_passed": 1}, {"top_eV": 1.15, "neighbours_at_the_top_Å": "Se 3.06, Se 3.10, Se 3.17, Se 3.23, Se 3.36, Se 3.47, Ge 3.87", "next_site_eV": 0.61, "neighbours_there_Å": "Se 3.12, Se 3.29, Se 3.29, Se 3.31, Se 3.31, Ge 3.37, Se 3.38", "guest_moves_Å": 2.8, "film's_largest_move_Å": 1.5, "lesser_sites_passed": 1}], "film's_bonds_changed_at_the_end": {"broken": {"Ge–Se": 1}, "made": {"Ge–Se": 2}}, "lasting_change_in_the_film_eV": 0.0}}, "cell 2": {"search": "5 paths that a learned potential proposed, 124 pulls and 2 bands met 110 sites and 36 converged saddles, in 9,519 force calls, of which the last 3,920 gained little or nothing.", "barrier_eV": {"r²SCAN": 1.84, "r²SCAN+rVV10": 1.86, "PBEsol": 1.56, "HSE06": 1.77, "DD-PBE0": 1.79}, "r²SCAN": {"lowest_site": {"film's_bonds_changed": {"broken": {"Ge–Se": 3}, "made": {"Ge–Ge": 1, "Ge–Se": 1}}, "neighbours_Å": "Se 3.17, Ge 3.22, Se 3.25, Se 3.26, Se 3.34, Se 3.40, Se 3.46, Se 3.46, Se 3.63, Ge 3.64", "guest's_Bader_charge_e": 1.43, "cell's_moment_μB": 0, "film's_strain_energy_eV": 2.03, "atoms_within_3.6_Å_of_the_guest_xyz": "Se -3.13 -0.51 -0.06; Ge -0.51 2.92 -1.26; Se 2.66 -0.25 -1.85; Se -0.28 -2.11 2.47; Se -1.46 2.29 1.93; Se 1.67 2.96 -0.06; Se -0.57 -3.19 -1.22; Se 2.08 0.70 2.68"}, "highest_top": {"distance_from_the_lowest_site_Å": 10.1, "film's_bonds_changed_since_then": {"broken": {"Ge–Se": 5}, "made": {"Ge–Se": 7}}, "neighbours_Å": "Se 3.07, Ge 3.12, Se 3.13, Se 3.16, Se 3.19, Ge 3.31, Ge 3.34, Se 3.35, Se 3.52", "guest's_Bader_charge_e": 1.39, "cell's_moment_μB": 0, "film's_strain_energy_eV": 2.93, "atoms_within_3.6_Å_of_the_guest_xyz": "Se 2.82 0.73 -0.97; Ge -2.13 -0.47 -2.22; Se 0.06 -2.86 1.29; Se -2.00 2.41 -0.42; Se 1.68 1.01 2.52; Ge -1.71 -1.35 2.49; Ge 1.91 2.68 0.59; Se 1.18 -2.18 -2.25; Se -0.29 0.68 -3.44"}, "hops": [{"top_eV": 0.5, "neighbours_at_the_top_Å": "Se 3.14, Se 3.26, Ge 3.26, Se 3.28, Se 3.32, Se 3.43, Se 3.44, Se 3.72, Ge 3.89, Se 3.92", "next_site_eV": 0.08, "neighbours_there_Å": "Se 3.14, Se 3.24, Se 3.27, Ge 3.31, Se 3.40, Se 3.41, Se 3.46, Se 3.49, Ge 3.80", "guest_moves_Å": 0.7, "film's_largest_move_Å": 1.2, "lesser_sites_passed": 1}, {"top_eV": 1.76, "neighbours_at_the_top_Å": "Se 2.94, Se 3.01, Se 3.17, Ge 3.22, Se 3.25, Ge 3.39, Ge 3.60, Se 3.86, Ge 3.87, Se 3.90", "next_site_eV": 1.57, "neighbours_there_Å": "Se 3.07, Se 3.08, Se 3.15, Se 3.25, Ge 3.26, Ge 3.26, Se 3.40, Ge 3.41, Se 3.63", "guest_moves_Å": 8.2, "film's_largest_move_Å": 1.2, "lesser_sites_passed": 3}, {"top_eV": 1.84, "neighbours_at_the_top_Å": "Se 3.07, Ge 3.12, Se 3.13, Se 3.16, Se 3.19, Ge 3.31, Ge 3.34, Se 3.35, Se 3.52", "next_site_eV": 1.36, "neighbours_there_Å": "Se 3.04, Ge 3.10, Se 3.12, Se 3.15, Se 3.25, Ge 3.29, Se 3.35, Ge 3.39, Se 3.46", "guest_moves_Å": 3.5, "film's_largest_move_Å": 1.4, "lesser_sites_passed": 4}], "film's_bonds_changed_at_the_end": {"broken": {"Ge–Se": 5}, "made": {"Ge–Se": 7}}, "lasting_change_in_the_film_eV": -0.01}}}, "run_times": ["further relaxations at one charge, in r²SCAN at the searches' cutoff, in our DFT code, 2 runs (105 atoms): 91 to 103 s each on one H100.", "a stretch of the search for hops, in r²SCAN at the searches' cutoff, in our DFT code, 3 runs (105 atoms): 438 to 1,048 s each on one H100.", "bands that could complete a lower chain, in r²SCAN at the searches' cutoff, in our DFT code (105 atoms): 22 s on one H100.", "single points in r²SCAN, with the search for lower states, in our DFT code, 7 runs (104 to 105 atoms): 487 to 2,481 s each on 8 vCPUs (AMD EPYC 9755).", "single points in r²SCAN, then r²SCAN+rVV10, then PBEsol, with the search for lower states, in our DFT code, 6 runs (105 atoms): 355 to 575 s each on 8 vCPUs (AMD EPYC 9755).", "single points in HSE06, then DD-PBE0, with the search for lower states, in our DFT code, 6 runs (105 atoms): 42 to 73 s each on one H100.", "relaxations of the film with the guest taken out, in r²SCAN at the searches' cutoff, in our DFT code, 2 runs (104 atoms): 649 to 777 s each on 4 vCPUs (AMD EPYC 9755).", "searches for saddles and their ends with a learned potential, and not DFT, 2 runs (105 atoms): 142 to 196 s each on one shared H100.", "saddles from proposed paths, in r²SCAN at the searches' cutoff, in our DFT code (105 atoms): 259 s on one H100."]}